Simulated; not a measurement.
{"fragment": "Ta(CH3)2", "formula": "TaC2H6", "face": "TaSi₂(10-12)", "about": "Part of a network of reactions for the thermal atomic layer deposition of TaSi2 on itself. The slab was cut from the crystal at rev-vdW-DF2's lattice (a = 4.800, c = 6.586 Å), and is 7.6 Å thick, with its lowest 52% of atoms held and Si outermost. In rev-vdW-DF2 it had the lowest surface energy of 24 endings of 6 low-index faces that aren't polar, each in its smallest cell, at chemical potentials midway between those of the film's equilibria with its two neighbouring solids. In rev-vdW-DF2's tests of this slab with Cl, CO and an adatom, a finer k-mesh than the energies' moved an energy of adsorption by up to 0.009 eV (0.6%), a wider cell (where the site was the same) by 0.01 eV (0.7%), and more held layers by 0.06 eV (3.8%), where the percentages are of those energies' mean size.", "method": "Plane-wave PAW DFT. rev-vdW-DF2 made the structures and vibrations, from starts that learned potentials proposed, and r²SCAN+rVV10, optB88-vdW and RPBE are single points on those structures. optB88-vdW is close kin to rev-vdW-DF2, so their agreement shows little, and RPBE has no dispersion, so it binds large fragments too weakly. A star marks what is adsorbed. Each fragment is alone in its cell on a clean face, where a film that grows is crowded and rough. Energies are electronic, with no zero-point energy unless they say so. The slab is Ta27Si60, with its lowest 45 atoms held, in a cell of 1.53 nm² by 25 Å, with a dipole correction. Its k-mesh is 2×2 shifted for structures and 3×3 shifted for energies, which are extrapolated from a Gaussian smearing of 0.2 eV. Each energy had a search for lower electronic states. rev-vdW-DF2's also tested for a magnet, and the other methods have spin only where it found one. Free molecules and solids were relaxed in rev-vdW-DF2 too, in cells and meshes of their own, and each method has one cutoff for them and the slab. Atoms count as bonded within 1.22 times the sum of their covalent radii plus 0.1 Å, and hollows of different stacking aren't told apart. Wavenumbers are with the slab held still, so by the reduced mass the stretch of a bond to one of its atoms is too low, by up to about half where that atom is much the lighter.", "search": "The learned potential PET-MAD relaxed 112 starts, which were made by docking it at random sites. It then tried 64 changes to the lowest. Another learned potential relaxed 144 more starts. DFT relaxed 5 of the proposed structures.", "known_errors": ["Against 9 binding energies of H, O and small molecules on Ru, Rh and Ir, derived from measurements, the mean absolute error was 0.33 eV (29% of the mean size) in rev-vdW-DF2, 0.49 (43%) in r²SCAN+rVV10, 0.33 (29%) in optB88-vdW and 0.29 (25%) in RPBE. In rev-vdW-DF2, all of them were too strong. RPBE's error is mostly that of NH₃ and two alkanes, which it binds too weakly or not at all. In rev-vdW-DF2, 7 differences between them of over 0.2 eV (0.61 on average) were 25% off, and 100% had the right sign. So rev-vdW-DF2 missed our pass mark (0.2 eV and 25%, with differences under 50% off and 85% right in sign). Trends between faces are barely tested. No measured case had a halogen, a precursor or a large ligand, or was on Mo or a compound.", "In all 26 whole reactions that were checked against tabulated enthalpies (of metal halides, carbonyls and RuO₄), all four methods put the way from the gaseous precursor to the film too far uphill, by a mean 1.6 to 1.9 eV a molecule (47% to 57% of the mean size). Their spread doesn't show this error, and how it's shared among the steps is unknown.", "A random 75 early fragments were searched again, about three times as hard and from another seed. In rev-vdW-DF2 that found a state over 0.1 eV lower (3% of a mean formation energy) in 6 of them, by at most 0.8 eV. The larger ones among them had had about 50 to 65 starts on PET-MAD, where later ones have 112."], "first_starts_that_became_something_else_on_PET-MAD": {"Ta(CH3)* + CH3*": 13}, "formation_energy_eV": {"reaction": "Ta(solid) + 2 CH4(g) → Ta(CH3)2* + H2(g)", "rev-vdW-DF2": 1.01, "r²SCAN+rVV10": 0.86, "optB88-vdW": 1.03, "RPBE": 1.54, "range": "0.68 eV, 61% of their mean size (0.17 eV without RPBE)", "signs": "agree"}, "in_rev-vdW-DF2": {"bonded": "Ta to 5 Si and 2 Ta; C to 1 Ta; H to 1 Ta", "bonds_to_the_slab_Å": {"Ta1–Si(s)": [2.59, 2.61, 2.65, 2.75, 3.25], "Ta1–Ta(s)": [3.01, 3.4], "C2–Ta(s)": [2.62], "H5–Ta(s)": [2.23]}, "own_bonds_Å": {"Ta1–C2": 2.24, "C2–H3": 1.1, "C2–H4": 1.1, "C2–H5": 1.13, "Ta1–C6": 2.17, "C6–H7": 1.1, "C6–H8": 1.11, "C6–H9": 1.1}, "bader_charge_e": 0.41, "bader_charges_e": {"Ta1": 1.37, "C2": -0.49, "H3": 0.02, "H4": 0.02, "H5": -0.04, "C6": -0.5, "H7": 0.01, "H8": -0.0, "H9": 0.01}, "work_function_eV": {"clean": 4.94, "with_it": 4.61}, "d_band_centre_of_the_bonded_atoms_when_clean_eV": 0.62, "largest_move_of_a_slab_atom_Å": 0.22, "wavenumbers_cm-1": "70 71 112 123 135 146 180 251 321 379 438 462 505 608 665 1130 1239 1306 1346 1366 1388 2620 2865 2909 2960 2987 2997", "poses_and_their_eV_above_it_on_the_structures_mesh": [["Ta to 5 Si and 2 Ta; C to 1 Ta; H to 1 Ta", 0.0], ["Ta to 5 Si and 2 Ta; C to 1 Ta; H to 1 Ta", 0.08], ["Ta to 5 Si and 2 Ta; C to 1 Ta", 0.11]], "structure_Å": "Ta1 0.00 0.00 0.98; C2 0.36 2.01 1.91; H3 1.26 1.89 2.53; H4 -0.54 2.13 2.55; H5 0.49 3.04 1.47; C6 0.41 -0.97 2.88; H7 1.26 -0.56 3.46; H8 -0.51 -0.80 3.49; H9 0.55 -2.06 2.81; Si(s) -0.30 -0.06 -1.60; Ta(s) 0.47 2.47 -0.67; Ta(s) -2.72 -1.05 -0.75; Si(s) 1.53 -1.61 -0.64; Si(s) 2.32 0.70 -0.07; Si(s) -1.10 -2.88 -0.04; Si(s) -2.00 1.33 0.02"}, "run_times": ["a search for a fragment's poses with the learned potential PET-MAD (96 atoms): 1,900 s on 16 vCPUs (Intel Xeon).", "relaxations with a learned potential, and not DFT (96 atoms): 28 s on one shared H100.", "rev-vdW-DF2 relaxation of a slab, 6 runs (87 to 96 atoms): 36 to 531 s each on 16 vCPUs (AMD EPYC, Intel Xeon).", "rev-vdW-DF2 single point on a slab, with a search for lower electronic states, 3 runs (87 to 96 atoms): 24 to 347 s each on 16 vCPUs (AMD EPYC).", "r²SCAN+rVV10 single point on a slab, with a search for lower electronic states, 2 runs (87 to 96 atoms): 135 to 282 s each on 16 vCPUs (AMD EPYC).", "optB88-vdW single point on a slab, with a search for lower electronic states, 2 runs (87 to 96 atoms): 43 to 352 s each on 16 vCPUs (AMD EPYC, Intel Xeon).", "RPBE single point on a slab, with a search for lower electronic states, 2 runs (87 to 96 atoms): 48 to 53 s each on 16 vCPUs (AMD EPYC).", "rev-vdW-DF2 force constants of an adsorbate by finite differences in the DFT code, 2 runs (96 atoms): 520 to 885 s each on 16 vCPUs (AMD EPYC, Intel Xeon)."]}